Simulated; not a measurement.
{"formula": "Rb2KTmF6", "space_group": "C2/m", "property": "refractive index and optical absorption", "method": {"name": "r²SCAN by independent particles, moved to HSE06's gap, without excitons, local fields, phonons or spin–orbit coupling", "program": "our DFT code", "known_error": "We have no test with 4f electrons held in the core, and in our tests on 54 other crystals with direct gaps over 1.2 eV, it missed the refractive index measured below the gap by 3% on average."}, "notes": ["The 4f electrons of Tm are held in the core, so every transition from or to them is missing, and the real crystal can absorb light below these onsets.", "The onsets rest on HSE06's gap, which is too narrow in such halides, and leave out excitons, which lower a real edge and so take back part of that error. In our tests on five, that gap lay from 1.5 eV under the measured edge of absorption to 0.3 above it.", "The remaining notes are on the crystal's structure and ground state.", "Tm is calculated as trivalent, with its 4f electrons held in the core, so their moment and levels are left out. Its PAW file is pslibrary's, regenerated with an added f projector that was set by agreement with VASP.", "Tm's empty 4f level may really lie below the conduction band, and narrow the gap.", "The gap in r²SCAN is usually too narrow, unless a real 4f level lies inside it."], "values": {"refractive_index_at_long_wavelengths": 1.42, "electronic_permittivity": 2.01, "refractive_index_at_589_nm": 1.42, "birefringence_at_long_wavelengths": 0.003, "birefringence_at_589_nm": 0.003, "abbe_number": 100, "onset_of_direct_absorption_at_1_per_μm_eV": 8.67, "onset_above_band_gap_eV": 0.16, "onset_of_direct_absorption_at_10_per_μm_eV": 9.54, "direct_absorption_at_589_nm_per_μm": 0, "efficiency_of_an_ideal_solar_cell_0.5_μm_thick_by_direct_absorption_percent": 0.0}, "structure": {"cell": {"a": 11.12, "b": 6.43, "c": 6.579, "beta": 124.73}, "sites": [["Rb", "4i", 0.2468, 0, 0.7355], ["K", "2a", 0, 0, 0], ["Tm", "2d", 0, 0.5, 0.5], ["F", "4i", 0.2781, 0, 0.1878], ["F", "8j", 0.0521, 0.2683, 0.3311]], "relaxed_in": "r²SCAN", "starting_structure": "a calculated one from the Alexandria database"}, "ground_state": {"method": "r²SCAN", "program": "our DFT code", "energy_above_hull_meV_per_atom": 0, "magnetic_order_without_4f_moments": "none"}, "notes_on_the_results": {"notes": ["Every transition is moved up by 1.29 eV, which makes the least direct gap 8.66 eV, as in HSE06. The band gap in HSE06 is 8.52 eV, and without phonons nothing is absorbed between the two.", "The transition across r²SCAN's least direct gap, at Γ, is allowed: its Kane energy 2|p|²/m is 2.69 eV, as a mean over polarisations. That is summed over the 5 transitions within about 0.03 eV of the lowest. Another strong transition lies only 0.05 eV higher, and isn't counted.", "The polarisations' onsets lie close together: their spread, from where one reaches 1 per μm to where all do, is 0.04 eV.", "Up to 16 eV, the mean ε₂, smoothed by 0.1 eV, has peaks of 3.6 at 11.7 eV and 1.4 at 13.4 eV."]}, "run_times": {"this_property": ["Our DFT code, HSE06 single point with band energies (10 atoms, 3×3×3 k-mesh, bands at 6 k-points): 35 s on 16 vCPUs (Intel Xeon).", "Our DFT code, r²SCAN single point with independent-particle optics (10 atoms, 96 k-points, 48-point k-mesh for the optics, 89 bands, k·p interpolation between the k-points): 66 s on 4 vCPUs (Intel Xeon).", "Our DFT code, r²SCAN single point with independent-particle optics (10 atoms, 96 k-points, 1 k-point for the optics, 33 empty bands): 17 s on 4 vCPUs (Intel Xeon).", "Together these used 15 vCPU-minutes."]}}